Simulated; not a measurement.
{"formula": "Ge3As2P", "space_group": "C2/m", "property": "effective masses", "method": {"name": "r²SCAN+rVV10 without spin–orbit coupling or phonons, as the bare bands' conductivity masses, averaged over each edge's carriers at 300 K", "program": "The DFT code and BoltzTraP2 26.3.1", "known_error": "Our tests don't cover masses that fail their checks, or that are from a gap under 0.1 eV."}, "caution": "Some of these results are doubtful; see the notes after them.", "structure": {"cell": {"a": 15.944, "b": 3.728, "c": 9.529, "beta": 103.16}, "sites": [["Ge", "4i", 0.0679, 0, 0.092], ["Ge", "4i", 0.2611, 0, 0.715], ["Ge", "4i", 0.3711, 0, 0.5727], ["As", "4i", 0.033, 0, 0.3334], ["As", "4i", 0.34, 0, 0.309], ["P", "4i", 0.348, 0, 0.9483]], "relaxed_in": "r²SCAN+rVV10", "starting_structure": "a calculated one from the Open Quantum Materials Database"}, "values": {"electron_mass_mₑ": null, "hole_mass_mₑ": null}, "ground_state": {"method": "r²SCAN+rVV10", "program": "dft", "energy_above_hull_meV_per_atom": 3, "magnetic_order": "none"}, "notes_on_the_results": {"notes": ["Carrier masses, by BoltzTraP2 on the DFT code's bands in r²SCAN+rVV10 without spin–orbit coupling, whose gap is 0.86 eV. They are averaged over the carriers in all of a band edge's valleys at 300 K, with one relaxation time. Below, k is in the reciprocal axes of the conventional cell. The figures in these notes are only a guide, and aren't given as values.", "Electrons, whose edge lies at a point near k = (1, 0.45, −0.5): 0.28 mₑ at 12° from the normal to the ab plane, 0.36 along b and 0.43 at 12° from a, with a harmonic mean of 0.35. Within the layers the mass runs from 0.29 mₑ at 24° from [101] to 0.36 along b, with a harmonic mean of 0.32. Their band comes within 0.02 eV of that edge at the zone-boundary point k = (1, 0, −0.5), where the gap counts as direct. Their density-of-states mass, with all bands and valleys, is 1.11 mₑ. At the edge's own wavevector, the next band lies 0.69 eV higher. Among the states within 0.1 eV of the edge, that vertical distance falls to about 0.02 eV.", "Holes, whose edge lies at the zone-boundary point k = (1, 0, −0.5): 0.16 mₑ at 3° from a, 0.73 along b and 2.45 at 3° from the normal to the ab plane, with a harmonic mean of 0.37. Within the layers the mass runs from 0.43 mₑ at 24° from [101] to 0.73 along b, with a harmonic mean of 0.54. Their density-of-states mass, with all bands and valleys, is 1.01 mₑ. At the edge's own wavevector, the next band lies 0.42 eV lower. Among the states within 0.1 eV of the edge, that vertical distance falls to about 0.33 eV.", "The interpolation failed our checks on a uniform k-mesh of 192 points, so these masses are from one of 540, with any finer points near the band edges.", "These masses aren't settled, since they fail our usual checks: an interpolated band edge lies 21 meV from the calculated one.", "The remaining notes are on the crystal's structure and ground state.", "At its size, the gap in r²SCAN+rVV10 is typically 20 to 40% too narrow, by our tests, and can be under half the real one."]}, "run_times": {"this_property": ["r²SCAN+rVV10 single point with band energies, 17 runs (12 atoms, 96 k-points): from 10 s (bands at 60 k-points) to 45 s (bands at 1,078 k-points) on 16 vCPUs (AMD EPYC), summing to 8.0 min.", "r²SCAN+rVV10 single point with band energies, 2 runs (12 atoms, 96 k-points, bands at 2 k-points): 11 to 12 s each on 4 vCPUs (AMD EPYC).", "BoltzTraP2, band interpolation and Boltzmann transport (12 atoms, 6 bands, 698 irreducible k-points): 30 s on 4 vCPUs (AMD EPYC).", "BoltzTraP2, band interpolation and Boltzmann transport (12 atoms, 6 bands, 2,042 irreducible k-points): 3.5 min on 32 vCPUs (AMD EPYC).", "Together these used 4.0 vCPU-hours."]}}